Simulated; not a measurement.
{"formula": "Ta3RhPt2", "space_group": "P4/mmm", "property": "electric field gradients and quadrupole couplings", "method": {"name": "r²SCAN", "program": "dft", "known_error": "These runs use's own PAW data, which differ from the ground state's."}, "notes": ["The gradients are for atoms at rest. Vzz is the tensor's principal value of largest size. A coupling is the size of eQVzz/h, for the isotope's tabulated quadrupole moment Q (Stone, IAEA, INDC(NDS)-0833, 2021). A site's number counts its element's sites in the structure's order.", "Spin–orbit coupling is left out, which can move the gradients at and beside Ta and Pt. In our tests it moved some heavy elements' by next to nothing, and Bi's in Bi₂Se₃ by over half.", "We haven't compared a gradient at Pt with measurement, so the known error doesn't cover it."], "caution": "Some of these results are doubtful; see the notes after them.", "structure": {"cell": {"a": 2.814, "c": 12.086}, "sites": [["Ta", "1a", 0, 0, 0], ["Ta", "2g", 0, 0, 0.34], ["Rh", "1d", 0.5, 0.5, 0.5], ["Pt", "2h", 0.5, 0.5, 0.1684]], "relaxed_in": "r²SCAN", "starting_structure": "a calculated one from the Alexandria database"}, "values": {"sites": {"Ta1": {"Vzz_1e21_V_per_m2": 6.19, "asymmetry": 0.0, "isotope": "181Ta", "quadrupole_coupling_size_MHz": 474, "highest_NQR_line_MHz": 102}, "Ta2": {"Vzz_1e21_V_per_m2": 0.48, "asymmetry": 0.0, "isotope": "181Ta", "quadrupole_coupling_size_MHz": 37.0, "highest_NQR_line_MHz": 7.94}, "Rh": {"Vzz_1e21_V_per_m2": null}, "Pt": {"Vzz_1e21_V_per_m2": -17.5, "asymmetry": 0.0, "Vzz_axis": "along c"}}}, "ground_state": {"method": "r²SCAN", "program": "dft", "energy_above_hull_meV_per_atom": 25, "magnetic_order": "none"}, "notes_on_the_results": {"notes": ["In 10²¹ V/m², Vzz comes out as −0.2 (asymmetry 0.00) at Rh. That isn't given as a value, since it changes much with the k-points.", "By Löwdin's projections in the DFT code, Pt's d orbitals hold 8.83 electrons, and dxy + dx²−y² − (dxz + dyz)/2 − dz² is +0.01, with z along the axis of Vzz. These counts move charge from anions to cations, so they compare only between sites with like neighbours, and to about 0.03 electron. A positive imbalance makes Vzz more positive, but uneven p orbitals, which aren't counted, often outweigh it.", "The gradient at Pt is what is left of large parts that cancel.", "At Ta1 and Ta2, a coarser mesh of k-points may change the gradient by up to a quarter, or by 0.04 × 10²¹ V/m² where it is small."]}, "run_times": {"this_property": ["r²SCAN single point with electric field gradients (6 atoms, 4,232 k-points): 3.3 min on 4 vCPUs (Intel Xeon).", "r²SCAN single point with electric field gradients on a coarser k-mesh as a check (6 atoms, 1,944 k-points): 42 s on 4 vCPUs (Intel Xeon).", "r²SCAN single point (6 atoms, 900 k-points): 12 s on 4 vCPUs (AMD EPYC).", "Together these used 17 vCPU-minutes."]}}